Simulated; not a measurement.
{"material": "amorphous Si₇Ge₅Te₆₁Se₂₇", "nominal_atomic_percent": {"Ge": 5.0, "Se": 27.0, "Si": 7.0, "Te": 61.0}, "how_its_cells_were_made": "A learned potential (a NEP) cooled 6 melts of about 100 atoms (starting temperature 1200 K) at 0.7 K/ps, under 0.3 GPa, and another, PET-MAD, annealed them. VASP, in r²SCAN+rVV10 without spin, then relaxed each glass's atoms and volume at 0 K. The melts were cooled under a load, which was chosen to bring six trial glasses near their measured densities. So fast a quench leaves more disorder than a real glass has, and the composition may really crystallise or unmix.", "cell": "Number 1 of 6. One cell's values scatter about the glass's.", "atoms_in_the_cell": {"Ge": 5, "Se": 27, "Si": 7, "Te": 61}, "structure": {"method": "A learned potential's quench, last relaxed in r²SCAN+rVV10 by our DFT code.", "cubic_cell_side_angstrom": 15.14, "positions_angstrom": {"Ge": [[10.71, 14.24, 7.27], [5.74, 0.97, 5.13], [13.19, 7.12, 3.98], [7.99, 6.34, 7.52], [2.16, 5.76, 8.32]], "Se": [[3.61, 0.56, 6.09], [12.97, 13.55, 6.69], [13.79, 4.61, 8.42], [14.17, 1.18, 8.99], [9.21, 12.56, 12.67], [2.58, 1.37, 2.58], [5.04, 3.93, 13.0], [3.97, 7.22, 14.33], [7.17, 5.42, 0.21], [7.41, 1.0, 6.77], [11.97, 7.6, 5.94], [5.78, 1.34, 0.58], [11.09, 1.4, 6.63], [14.74, 1.85, 5.66], [0.39, 6.95, 3.68], [5.86, 3.02, 3.89], [2.16, 3.37, 7.89], [9.9, 5.94, 8.91], [9.24, 6.83, 2.79], [8.07, 8.27, 6.14], [5.79, 6.96, 3.45], [7.16, 9.21, 0.67], [3.65, 4.51, 1.49], [3.66, 10.11, 0.9], [2.86, 13.77, 14.65], [8.11, 4.75, 5.74], [5.62, 14.33, 3.57]], "Si": [[15.08, 2.88, 7.71], [7.79, 6.68, 4.53], [4.52, 2.47, 2.13], [7.26, 7.17, 1.71], [13.24, 0.68, 6.92], [3.4, 14.85, 3.98], [4.92, 5.25, 14.87]], "Te": [[10.75, 3.76, 13.61], [10.73, 14.02, 9.87], [13.8, 3.25, 2.37], [6.98, 12.44, 13.98], [14.99, 6.74, 7.56], [3.83, 13.05, 10.55], [1.0, 10.08, 10.49], [1.39, 11.57, 8.09], [0.12, 8.78, 13.35], [8.81, 13.04, 5.92], [5.9, 6.21, 9.08], [11.12, 14.19, 13.97], [10.71, 10.27, 13.86], [11.22, 10.01, 4.95], [0.27, 2.81, 11.99], [5.53, 10.31, 7.73], [1.28, 3.53, 14.46], [2.16, 12.19, 12.67], [13.47, 11.97, 10.91], [11.54, 2.65, 11.23], [11.82, 6.33, 12.36], [6.13, 2.91, 7.99], [6.56, 12.78, 8.16], [3.48, 8.7, 10.28], [1.79, 12.97, 3.81], [9.27, 1.3, 14.28], [6.35, 7.95, 13.11], [4.2, 11.19, 5.4], [2.51, 9.18, 4.74], [2.8, 0.39, 9.85], [8.92, 12.53, 1.64], [9.07, 8.4, 11.74], [8.03, 10.36, 10.03], [9.4, 1.86, 1.91], [8.32, 0.07, 10.45], [5.53, 10.51, 12.42], [4.53, 12.45, 1.03], [9.15, 2.67, 9.82], [15.14, 14.36, 1.93], [11.86, 0.95, 2.53], [1.07, 10.64, 1.08], [4.12, 6.76, 6.9], [0.39, 7.88, 1.12], [0.22, 9.99, 6.22], [12.29, 9.11, 2.48], [8.45, 5.71, 10.99], [13.59, 0.47, 14.72], [2.76, 6.12, 10.87], [13.59, 12.08, 2.16], [0.19, 0.08, 12.56], [14.65, 6.34, 12.3], [7.17, 10.78, 2.82], [14.16, 4.96, 0.06], [4.18, 1.61, 13.78], [13.03, 11.76, 13.78], [12.43, 9.64, 9.87], [10.91, 12.86, 3.66], [5.17, 1.76, 10.29], [10.35, 10.44, 8.33], [11.52, 7.63, 14.8], [12.09, 4.78, 3.89]]}}, "density": {"method": "The volume that VASP's r²SCAN+rVV10 gave after the learned potential's quench.", "known_error": "It was about 4% under the measured density in 32 chalcogenide glasses and films.", "g_per_cm3": 5.01}, "thermal_conductivity": {"method": "Calculated by the harmonic theory of Allen and Feldman, in r²SCAN+rVV10 without spin, by our plane-wave PAW DFT code. That relaxed the cell's atoms again at its volume, to 0.003 eV/Å, and found its force constants by perturbation theory, at 300 eV and Γ. They were interpolated to 4×4×4 wavevectors. The long-ranged forces of the Born charges are left out in this cell, where the filled and empty levels at that k-point, which may be a defect's, lie within 0.5 eV, and the levels there are smeared by 0.05 eV. A mode's diffusivity sums its couplings to the others by the heat flux, and we gave that sum's delta function a Gaussian's standard deviation of 0.29 meV, which is four spacings of the lower half of the modes. The modes have Bose–Einstein statistics, and the structure is frozen at every temperature. Anharmonicity, the long free paths of sound waves, any electrons' heat and a film's interfaces are left out.", "known_error": "It usually reads low, and it failed its check on changes. For about 35 chalcogenide glasses and films at room temperature, it gave a median of about 0.75 of the measured value, and 0.6 to 1.15 for eight in ten. Most bulk selenides read about 0.7, as did Ge₂Sb₂Te₅, the best-measured film, while one laboratory's films and two Te-rich glasses mostly read high. It followed the changes among bulk Ge–Ga–Se glasses, but among like tellurides it did worse than assuming none. Other temperatures are unchecked, and many such glasses soften or crystallise below 600 K.", "at_300_k_w_per_m_k": 0.122, "along_x_y_and_z_at_300_k_w_per_m_k": [0.112, 0.134, 0.119], "by_temperature_w_per_m_k": {"100 K": 0.115, "150 K": 0.119, "200 K": 0.121, "250 K": 0.121, "300 K": 0.122, "400 K": 0.122, "500 K": 0.122, "600 K": 0.122}}, "run_times": ["r²SCAN+rVV10 relaxation, perturbation theory and Allen–Feldman sums in our DFT code (100 atoms): 2,743 s on 16 vCPUs (AMD EPYC)."]}